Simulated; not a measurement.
{"material": "amorphous Sn₇₁Ge₁₅Ga₁₄ oxide", "nominal_atomic_percent": {"Ga": 4.78, "Ge": 5.12, "O": 65.87, "Sn": 24.23}, "how_its_cells_were_made": "The learned potential PET-MAD-S 1.6 cooled 6 melts of about 99 atoms (starting temperature 3300 to 3700 K) at 72 to 82 K/ps, with its pressure corrected to DFT's, to 45% of their starting temperature, and then to 300 K in a few ps. VASP, in r²SCAN+rVV10 without spin, then relaxed each glass's atoms and volume at 0 K. Springs kept the hot anions from pairing. So fast a quench leaves more disorder than a real glass has, and the composition may really crystallise or unmix.", "cell": "Number 2 of 6. One cell's values scatter about the glass's.", "atoms_in_the_cell": {"Ga": 6, "Ge": 5, "O": 67, "Sn": 24}, "structure": {"method": "A learned potential's quench, last relaxed in r²SCAN+rVV10 by our DFT code.", "cubic_cell_side_angstrom": 10.834, "positions_angstrom": {"Ga": [[10.71, 4.02, 2.96], [3.74, 7.19, 2.58], [7.41, 1.14, 4.87], [7.48, 6.28, 0.61], [3.81, 6.12, 6.95], [0.73, 8.59, 5.36]], "Ge": [[2.62, 4.54, 1.34], [5.73, 2.12, 10.63], [1.55, 9.2, 2.62], [3.14, 1.6, 8.62], [6.63, 5.26, 8.92]], "O": [[8.94, 8.69, 2.25], [7.07, 10.72, 8.84], [8.98, 2.15, 5.21], [0.57, 4.56, 9.04], [1.53, 1.41, 5.37], [9.29, 3.79, 1.6], [5.15, 10.39, 5.02], [2.61, 7.22, 8.63], [1.62, 3.64, 3.77], [7.3, 7.03, 4.82], [8.98, 3.24, 7.82], [2.97, 5.14, 10.61], [4.59, 2.25, 9.31], [2.42, 9.49, 5.91], [1.48, 9.96, 8.55], [0.21, 3.41, 6.38], [7.8, 8.03, 10.61], [7.02, 8.89, 6.6], [9.7, 5.81, 6.98], [5.92, 5.87, 10.51], [4.04, 7.72, 0.81], [0.83, 4.62, 1.39], [9.7, 7.83, 4.97], [9.51, 6.42, 1.31], [0.89, 10.62, 3.46], [8.96, 8.52, 8.12], [6.67, 1.63, 6.49], [5.17, 0.81, 0.91], [7.12, 6.68, 7.96], [0.42, 1.02, 0.99], [2.12, 5.42, 6.57], [9.87, 0.91, 8.07], [0.51, 7.97, 7.11], [7.33, 4.45, 5.5], [3.94, 2.47, 5.88], [2.21, 2.8, 7.71], [9.73, 5.09, 4.11], [10.56, 2.08, 3.1], [8.41, 0.32, 0.98], [8.19, 5.15, 10.07], [5.55, 3.55, 3.93], [6.62, 1.18, 3.21], [8.53, 10.63, 4.24], [5.96, 9.24, 2.08], [2.52, 10.74, 1.47], [10.08, 2.85, 10.17], [6.49, 3.7, 8.1], [3.44, 5.43, 2.59], [0.89, 8.78, 1.02], [7.39, 2.2, 10.15], [5.64, 3.34, 1.06], [3.34, 9.97, 10.08], [3.02, 2.81, 1.55], [10.26, 9.87, 10.06], [1.71, 1.48, 9.65], [4.97, 7.15, 3.93], [4.84, 5.18, 5.73], [1.05, 7.88, 3.68], [4.73, 5.51, 8.41], [10.65, 6.8, 9.88], [3.73, 0.29, 7.55], [4.26, 7.88, 6.64], [3.3, 8.95, 2.88], [3.51, 1.19, 3.53], [10.54, 10.11, 5.98], [7.25, 6.03, 2.46], [5.05, 8.4, 9.13]], "Sn": [[0.17, 2.67, 8.37], [6.99, 8.75, 8.76], [5.58, 8.51, 5.29], [9.47, 1.92, 0.97], [10.45, 9.8, 7.97], [9.8, 8.24, 0.3], [5.68, 3.42, 6.25], [0.73, 6.26, 8.04], [8.49, 7.36, 6.51], [6.13, 5.46, 4.08], [7.85, 1.64, 8.27], [4.31, 9.77, 1.04], [3.35, 0.39, 5.44], [7.59, 10.24, 2.47], [9.23, 4.09, 5.97], [10.44, 0.82, 4.76], [10.14, 4.88, 10.71], [3.26, 9.13, 8.03], [4.97, 2.22, 2.57], [1.72, 1.55, 2.54], [2.1, 3.45, 5.71], [8.99, 6.91, 3.32], [4.11, 6.63, 9.97], [1.36, 10.51, 10.57]]}}, "density": {"method": "The volume that VASP's r²SCAN+rVV10 gave after the learned potential's quench.", "known_error": "It was 4% from the measured density (root mean square) in 45 oxide glasses and dense films.", "g_per_cm3": 6.14}, "thermal_conductivity": {"method": "Calculated by the harmonic theory of Allen and Feldman, in r²SCAN+rVV10 without spin, by our plane-wave PAW DFT code. That relaxed the cell's atoms again at its volume, to 0.003 eV/Å, and found its force constants by perturbation theory, at 500 eV and Γ. They were interpolated to 4×4×4 wavevectors, with the long-ranged forces of the Born charges. A mode's diffusivity sums its couplings to the others by the heat flux, and we gave that sum's delta function a Gaussian's standard deviation of 1.1 meV, which is four spacings of the lower half of the modes. The modes have Bose–Einstein statistics, and the structure is frozen at every temperature. Anharmonicity, the long free paths of sound waves, any electrons' heat and a film's interfaces are left out.", "known_error": "It usually reads low, and it failed its check on films. For about 55 bulk oxide glasses at room temperature, it gave a median 0.8 of the measured value, and 0.65 to 1.1 for eight in ten. About a quarter of those were measured as diffusivities, which we multiplied by our own heat capacities. For 19 oxide and nitride films the median was 0.8 too, but that range was 0.5 to 1.6, and it predicted the changes between one laboratory's films no better than assuming none. In–Zn and In–Ga–Zn oxides read 0.45 to 0.75, and no oxide of Hf or Zr could be checked. Other temperatures are nearly unchecked, and the cold values can be much lower still, as Si₃N₄'s was at 100 K.", "at_300_k_w_per_m_k": 0.805, "along_x_y_and_z_at_300_k_w_per_m_k": [0.768, 0.798, 0.849], "by_temperature_w_per_m_k": {"100 K": 0.439, "150 K": 0.586, "200 K": 0.686, "250 K": 0.756, "300 K": 0.805, "400 K": 0.866, "500 K": 0.899, "600 K": 0.92}}, "dielectric_response": {"method": "Perturbation theory in r²SCAN+rVV10 by our DFT code, on a shifted 2×2×2 mesh, with the ions' part from the harmonic modes at Γ. One soft mode can dominate that part in a cell.", "known_error": "These weren't themselves checked against measurements. In 356 oxide cells both constants were a median 2% above those of a method in VASP, whose static constant erred by about 25% against measured oxides. That one was 1.6 to 1.8 times too high for five of nine films with much La or Zr, and only 0.4 to 0.6 of the four highest measured constants, those of Nb₂O₅, SrTa₂O₆, LaLuO₃ and a bismuth borate.", "electronic_dielectric_constant": 4.11, "static_dielectric_constant": 13.7, "mean_born_charges_e": {"Ga": 3.0, "Ge": 3.59, "O": -2.03, "Sn": 4.18}}, "run_times": ["r²SCAN+rVV10 relaxation, perturbation theory with a field and Allen–Feldman sums in our DFT code (102 atoms): 747 s on 16 vCPUs (AMD EPYC)."]}